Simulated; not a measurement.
{"formula": "YOF", "space_group": "R-3m", "property": "band gap", "method": {"name": "HSE06, without phonons or spin–orbit coupling, but for the values that name the coupling", "program": "dft"}, "notes": ["HSE06's band edges were sought on its k-mesh, at points where the ground state's bands lie at or near their edges, and where its own levels pointed to a narrower gap. So a place that symmetry doesn't fix is usually taken from those bands, and is only rough.", "Coordinates of k are in the reciprocal axes of the conventional cell."], "values": {"band_gap_eV": 6.64, "gap_type": "direct", "valence_top_at": "near k = (0.34, 0.34, 0)", "conduction_bottom_at": "near k = (0.34, 0.34, 0)", "least_direct_gap_eV": 6.64, "band_gap_with_spin_orbit_eV": 6.64}, "measured": ["Measured: band gap 7.2 eV (powder)."], "structure": {"cell": {"a": 3.797, "c": 18.904}, "sites": [["Y", "6c", 0, 0, 0.2415], ["O", "6c", 0, 0, 0.1213], ["F", "6c", 0, 0, 0.3695]], "relaxed_in": "r²SCAN", "starting_structure": "a measured one from the Crystallography Open Database"}, "ground_state": {"method": "r²SCAN", "program": "dft", "energy_above_hull_meV_per_atom": 0, "band_gap_eV": 5.49, "magnetic_order": "none"}, "notes_on_the_results": {"notes": ["The valence bands are as high at a point near k = (0.34, 0.32, 0.42), to within 0.01 eV.", "Spin–orbit coupling doesn't change the gap in r²SCAN on this structure, and so is taken not to change HSE06's."], "on_the_method": {"known_error": "In our tests on 19 crystals other than halides to which it gave over 6 eV, HSE06 missed the measured gap, mostly an edge of absorption, by 0.65 eV on average, and was usually too narrow."}}, "run_times": {"this_property": ["HSE06 single point with band energies (6 atoms, 64 k-points, bands at 2 k-points): 7 s on 16 vCPUs (AMD EPYC).", "r²SCAN+SOC single point with band energies (6 atoms, 108 k-points, with a search for the band edges): 9 s on 16 vCPUs (AMD EPYC).", "Together these used 4.3 vCPU-minutes.", "Of these, the runs added for a study of the band edges with spin–orbit coupling used 2.4 vCPU-minutes."]}}